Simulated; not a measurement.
{"material": "amorphous SiO₂/largely crystalline HfO₂ with an oxide layer of 50% Lu and 50% Nb, at 3.6×10¹⁴ cations/cm²", "family": "thinner and thicker dipole layers between amorphous silica and largely crystalline hafnia", "design": {"dopant": "Lu", "codopant": "Nb", "share": 50, "cations": 4}, "added_cations_1e14_per_cm2": {"Lu": 1.81, "Nb": 1.81}, "method": "Learned potentials made this structure. NEP89 quenched the two films, and PET-MAD relaxed them, and then, with every mass set to 25 u, melted the middle of the stack at 5000 K, held it at 3200 K for 4.5 ps, cooled it to 1400 K in 9 ps and then to 100 K, and relaxed it. r²SCAN at 500 eV (PAW, Γ point, dipole correction) then relaxed it for up to 12 steps, towards 0.12 eV/Å. Atoms tagged 0 stayed where the potentials put them, and those tagged 2 moved as one body. The undoped stacks' and crystalline oxides' values were calculated beforehand in the DFT code, with the same PAW files. A threshold shift is the vacuum step of a blank, which is the same stack with a layer of HfO₂, less this stack's. The blank's layer has as many cations as this one. What HSE06 adds to the blank is taken from a blank with eight. No cell was tested for whether bonds still join the silica to the hafnia.", "check_against_measurements": "At this dose the method failed its check. With La, Al and Y, mean shifts from the blank were 0.165 V off, where predicting no shift gives 0.166, though the three came out in the measured order. From the stack with no layer, which wasn't the check's zero, they were 0.05 V off. The measured values were interpolated or scaled from other doses, and the other elements and quantities are unchecked at this one. No measured shift was compared for Lu. No measured shift was compared for Nb.", "limits": "There is no silicon channel, gate metal or fixed charge, and the layer was put at the interface by hand. The potentials have no explicit long-range electrostatics. PET-MAD's energies favour large dipoles more than r²SCAN's do, so it probably exaggerates differences between layers. The slab's free faces can set its gap. The melt's height is fixed by an assumed volume for each oxide, which the added thickness mostly repeats.", "note": "This is one small glass. Its step scatters from glass to glass by 0.6 to 1.2 V, depending on the layer, so only the mean of many is a prediction. A state's shares are as the DFT code divides it among the atoms, and another division would give other shares.", "zero_of_the_shifts": "The blank only adds HfO₂ to HfO₂, which should shift nothing, yet its vacuum step lies 0.21 ± 0.05 V from that of the stack with no layer, for an unknown cause. So the zero of these shifts is unsure by about that much, and those from the blank were mostly more negative than the measured ones. This layer's mean shift is negative from the blank and positive from the stack with no layer, so the calculation doesn't show which way it moves a threshold.", "threshold_shift_of_all_cells_V": {"mean": -0.045, "standard_error": 0.076, "cells": 127, "mean_from_the_stack_with_no_layer": 0.175}, "r2SCAN": {"vacuum_step_hafnia_less_silica_eV": -2.106, "slab_gap_eV": 2.934, "highest_filled_state_shares": {"O": 0.95, "Si": 0.03, "Hf": 0.0, "Lu": 0.02, "Nb": 0.0}, "lowest_empty_state_shares": {"O": 0.34, "Si": 0.01, "Hf": 0.04, "Lu": 0.0, "Nb": 0.61}, "threshold_shift_V": 0.709, "largest_force_left_eV_per_angstrom": 0.068, "dopants": {"Lu": {"effective_coordination_number": 4.26, "oxygen_bond_angstrom": 2.143, "share_of_its_oxygens_on_Si": 0.8, "share_of_its_oxygens_on_Hf": 0.3}, "Nb": {"effective_coordination_number": 4.54, "oxygen_bond_angstrom": 1.909, "share_of_its_oxygens_on_Si": 0.44, "share_of_its_oxygens_on_Hf": 0.56}}, "Si_O_Si_bridges": 41, "oxygens_on_one_Si": 14, "O_O_bonds": 0}, "structure_from_the_learned_potentials": {"cell_angstrom": [10.5, 10.5, 28.0], "elements": "O Si Si Si O O O Si O O O Si Si O Si O Si Si Si O Si O O Si O O O Si Si O O O O O Si O O Si O O Si O O O O Si O O Si O O O O Si O Si O O O Si Si O O Si O O O O O O O O O O O O O O O Hf O O O Hf O O O Hf O O Hf O Hf O O O O Hf O O O Hf O O Hf O O Hf Hf Hf O O O Hf O Hf O O O O O Hf Hf Hf Hf O O O Hf Hf O O Hf O O O Hf Hf Hf O Hf O O O O Lu O O O Nb Lu O O Nb O O", "tags": "001111000001101110010001101001100011101001111100110101001111100011011110122121111112121212212111211222211221211221212212121221111222122211212221111111111111", "positions_angstrom": [[3.377, 3.662, 5.879], [4.443, 4.417, 6.863], [7.432, 6.96, 8.769], [1.077, 2.574, 14.95], [8.364, 7.585, 12.675], [2.296, 5.438, 12.728], [4.053, 10.207, 8.328], [3.452, 9.07, 7.325], [10.32, 10.194, 5.693], [0.429, 7.787, 6.976], [9.6, 4.135, 7.191], [3.677, 9.478, 12.151], [4.934, 0.197, 9.568], [0.727, 4.237, 5.235], [5.974, 4.238, 12.104], [4.611, 1.765, 9.765], [0.842, 9.301, 10.751], [1.226, 7.245, 8.324], [0.24, 4.218, 8.309], [4.822, 4.78, 13.144], [5.361, 7.169, 6.807], [0.87, 9.965, 8.148], [9.397, 2.346, 5.202], [8.605, 9.168, 12.31], [0.764, 0.409, 10.241], [4.699, 8.564, 6.421], [8.714, 2.819, 11.638], [9.644, 3.925, 5.604], [10.428, 0.563, 8.823], [4.051, 8.261, 13.115], [8.956, 0.238, 9.335], [4.219, 6.012, 6.74], [7.773, 5.666, 7.835], [6.551, 6.678, 5.815], [2.192, 3.903, 12.355], [5.598, 4.059, 10.563], [10.152, 3.65, 9.649], [0.819, 9.331, 6.648], [2.238, 9.166, 11.513], [2.749, 7.837, 8.163], [1.814, 3.294, 6.082], [8.196, 8.391, 8.608], [2.305, 2.987, 13.829], [1.524, 6.573, 15.437], [7.11, 5.328, 12.436], [0.033, 7.069, 15.865], [6.019, 4.172, 6.47], [0.948, 5.666, 8.421], [7.77, 9.707, 9.495], [6.432, 10.458, 9.034], [9.992, 1.498, 7.569], [10.157, 9.174, 11.825], [1.41, 1.772, 5.672], [4.286, 3.332, 9.893], [2.364, 9.515, 6.197], [7.235, 5.285, 6.325], [3.584, 0.416, 13.018], [3.125, 3.498, 11.039], [0.705, 7.998, 9.717], [9.858, 3.831, 11.235], [8.22, 6.275, 11.757], [4.112, 3.984, 8.388], [5.928, 7.349, 8.335], [10.37, 1.303, 5.988], [7.598, 6.541, 10.291], [0.724, 3.424, 11.957], [1.483, 3.366, 7.68], [7.593, 9.364, 11.047], [4.672, 9.86, 10.924], [9.567, 5.405, 11.562], [10.348, 6.088, 17.296], [8.346, 4.826, 5.209], [6.503, 4.019, 16.866], [3.446, 5.321, 20.981], [10.445, 0.07, 20.978], [1.57, 3.919, 18.796], [6.945, 7.848, 20.79], [5.115, 5.658, 15.39], [3.538, 4.179, 17.162], [3.376, 8.09, 18.678], [5.23, 6.71, 19.15], [1.751, 1.415, 19.075], [1.513, 9.179, 18.769], [10.446, 3.847, 22.366], [4.923, 0.018, 15.356], [8.694, 2.553, 22.738], [6.976, 1.361, 17.152], [1.695, 1.184, 21.26], [5.254, 1.429, 19.08], [5.194, 7.806, 22.746], [3.446, 3.846, 22.363], [8.64, 1.465, 19.124], [5.197, 1.183, 21.26], [8.678, 6.736, 19.211], [1.685, 6.641, 19.066], [3.541, 1.411, 17.216], [3.444, 2.595, 20.777], [8.57, 0.126, 17.523], [5.233, 3.966, 19.012], [1.699, 4.994, 22.797], [3.445, 0.068, 20.974], [8.695, 6.439, 21.277], [1.695, 2.553, 22.731], [6.373, 2.94, 13.039], [1.87, 5.317, 17.29], [8.696, 10.25, 22.794], [10.446, 5.323, 20.985], [7.012, 7.962, 18.674], [10.444, 9.103, 22.373], [1.828, 0.187, 17.435], [8.839, 9.213, 18.852], [5.195, 2.552, 22.732], [10.438, 2.598, 20.779], [8.394, 5.19, 16.535], [5.196, 4.992, 22.796], [10.393, 7.788, 18.693], [10.436, 7.85, 20.791], [8.693, 7.807, 22.752], [4.786, 2.673, 15.126], [6.944, 2.596, 20.778], [5.196, 9.148, 18.911], [8.695, 1.186, 21.263], [6.903, 2.799, 18.584], [5.198, 6.435, 21.274], [6.947, 3.845, 22.365], [3.47, 6.677, 17.246], [3.412, 9.43, 17.138], [9.223, 6.486, 15.168], [5.242, 0.028, 17.448], [3.446, 9.102, 22.369], [6.947, 5.322, 20.982], [1.697, 10.248, 22.791], [10.47, 2.677, 18.597], [5.194, 10.248, 22.792], [1.693, 7.807, 22.744], [8.697, 4.994, 22.798], [5.147, 5.463, 17.542], [3.496, 2.828, 18.678], [6.946, 9.101, 22.372], [1.0, 3.589, 16.237], [1.696, 6.436, 21.274], [6.946, 0.068, 20.978], [3.443, 7.846, 20.789], [7.012, 6.496, 17.221], [8.329, 10.328, 13.373], [8.366, 1.928, 13.416], [8.846, 3.794, 18.038], [1.852, 1.087, 15.388], [10.394, 1.042, 17.271], [5.956, 4.071, 14.764], [3.493, 6.484, 14.002], [7.869, 4.073, 14.881], [10.15, 2.238, 14.4], [3.73, 1.174, 14.711], [6.984, 9.351, 17.127], [10.444, 8.527, 16.62]]}, "structure_after_r2SCAN": {"cell_angstrom": [10.5, 10.5, 28.0], "elements": "O Si Si Si O O O Si O O O Si Si O Si O Si Si Si O Si O O Si O O O Si Si O O O O O Si O O Si O O Si O O O O Si O O Si O O O O Si O Si O O O Si Si O O Si O O O O O O O O O O O O O O O Hf O O O Hf O O O Hf O O Hf O Hf O O O O Hf O O O Hf O O Hf O O Hf Hf Hf O O O Hf O Hf O O O O O Hf Hf Hf Hf O O O Hf Hf O O Hf O O O Hf Hf Hf O Hf O O O O Lu O O O Nb Lu O O Nb O O", "tags": "001111000001101110010001101001100011101001111100110101001111100011011110122121111112121212212111211222211221211221212212121221111222122211212221111111111111", "positions_angstrom": [[3.377, 3.662, 5.879], [4.443, 4.417, 6.863], [7.423, 6.93, 8.788], [1.32, 2.217, 14.904], [8.419, 7.474, 12.674], [2.46, 5.249, 12.781], [4.053, 10.207, 8.328], [3.452, 9.07, 7.325], [10.32, 10.194, 5.693], [0.429, 7.787, 6.976], [9.6, 4.135, 7.191], [3.769, 9.307, 12.079], [4.988, 0.136, 9.54], [0.727, 4.237, 5.235], [6.097, 4.077, 12.026], [4.714, 1.709, 9.745], [0.875, 9.292, 10.752], [1.226, 7.245, 8.324], [0.24, 4.218, 8.309], [4.958, 4.529, 13.122], [5.361, 7.169, 6.807], [0.87, 9.965, 8.148], [9.397, 2.346, 5.202], [8.661, 9.06, 12.332], [0.766, 0.4, 10.249], [4.699, 8.564, 6.421], [8.829, 2.744, 11.626], [9.644, 3.925, 5.604], [10.428, 0.563, 8.823], [4.138, 8.033, 12.973], [8.964, 0.221, 9.344], [4.219, 6.012, 6.74], [7.773, 5.666, 7.835], [6.551, 6.678, 5.815], [2.312, 3.726, 12.37], [5.673, 4.0, 10.497], [10.229, 3.591, 9.653], [0.819, 9.331, 6.648], [2.277, 9.158, 11.514], [2.749, 7.837, 8.163], [1.814, 3.294, 6.082], [8.237, 8.332, 8.65], [2.469, 2.745, 13.79], [1.84, 6.2, 15.437], [7.209, 5.174, 12.431], [0.318, 6.642, 15.809], [6.019, 4.172, 6.47], [0.948, 5.666, 8.421], [7.815, 9.655, 9.519], [6.476, 10.368, 9.014], [9.992, 1.498, 7.569], [10.206, 9.131, 11.844], [1.41, 1.772, 5.672], [4.345, 3.268, 9.852], [2.364, 9.515, 6.197], [7.235, 5.285, 6.325], [3.812, 0.188, 13.029], [3.206, 3.371, 11.024], [0.719, 7.994, 9.723], [9.962, 3.771, 11.236], [8.275, 6.176, 11.738], [4.112, 3.984, 8.388], [5.928, 7.349, 8.335], [10.37, 1.303, 5.988], [7.588, 6.472, 10.307], [0.806, 3.363, 11.994], [1.483, 3.366, 7.68], [7.653, 9.321, 11.079], [4.736, 9.729, 10.853], [9.64, 5.345, 11.527], [10.648, 5.67, 17.23], [8.346, 4.826, 5.209], [6.829, 3.598, 16.774], [3.784, 4.88, 20.901], [10.783, -0.371, 20.898], [1.906, 3.486, 18.755], [7.282, 7.407, 20.711], [5.431, 5.346, 15.349], [3.849, 3.762, 17.102], [3.702, 7.672, 18.6], [5.574, 6.272, 19.084], [2.099, 0.976, 18.983], [1.832, 8.745, 18.675], [10.784, 3.406, 22.287], [5.238, -0.369, 15.276], [9.032, 2.112, 22.658], [7.316, 0.923, 17.068], [2.033, 0.742, 21.181], [5.576, 0.987, 18.986], [5.532, 7.364, 22.666], [3.784, 3.404, 22.284], [8.978, 1.028, 19.038], [5.535, 0.742, 21.181], [9.014, 6.295, 19.144], [2.003, 6.209, 18.998], [3.866, 0.999, 17.09], [3.782, 2.153, 20.697], [8.909, -0.326, 17.427], [5.567, 3.522, 18.935], [2.037, 4.552, 22.718], [3.783, -0.374, 20.895], [9.033, 5.998, 21.198], [2.033, 2.112, 22.651], [6.518, 2.739, 12.895], [2.186, 4.901, 17.254], [9.034, 9.809, 22.715], [10.784, 4.882, 20.905], [7.344, 7.527, 18.596], [10.782, 8.662, 22.293], [2.142, -0.242, 17.351], [9.155, 8.784, 18.788], [5.533, 2.111, 22.653], [10.776, 2.157, 20.7], [8.698, 4.737, 16.442], [5.534, 4.551, 22.716], [10.703, 7.361, 18.624], [10.774, 7.409, 20.712], [9.031, 7.366, 22.673], [5.073, 2.353, 15.069], [7.282, 2.155, 20.698], [5.521, 8.712, 18.82], [9.033, 0.745, 21.183], [7.242, 2.359, 18.493], [5.536, 5.994, 21.194], [7.285, 3.404, 22.286], [3.798, 6.256, 17.195], [3.736, 9.011, 17.06], [9.541, 6.027, 15.079], [5.588, -0.41, 17.353], [3.783, 8.66, 22.29], [7.285, 4.88, 20.903], [2.034, 9.807, 22.712], [10.805, 2.254, 18.49], [5.532, 9.807, 22.712], [2.031, 7.366, 22.665], [9.035, 4.553, 22.719], [5.477, 5.035, 17.48], [3.827, 2.394, 18.596], [7.284, 8.66, 22.292], [1.238, 3.165, 16.259], [2.034, 5.995, 21.195], [7.284, -0.373, 20.898], [3.781, 7.405, 20.709], [7.359, 6.058, 17.164], [8.389, 10.155, 13.461], [8.567, 1.767, 13.388], [9.163, 3.362, 17.958], [2.115, 0.748, 15.323], [10.724, 0.597, 17.202], [6.192, 3.767, 14.646], [3.739, 6.255, 13.983], [8.124, 3.675, 14.75], [10.38, 1.891, 14.38], [4.029, 0.832, 14.74], [7.312, 8.909, 17.055], [10.687, 8.109, 16.549]]}, "run_times": ["melt and quench of 2 cells with the learned potential PET-MAD, 64 runs (156 atoms): 2,317 to 8,830 s each on 4 vCPUs (AMD EPYC, Intel Xeon).", "r²SCAN relaxation, 128 runs (156 atoms): 82 to 700 s each on 16 vCPUs (AMD EPYC, Intel Xeon).", "HSE06 single point, 4 runs (156 atoms): 394 to 645 s each on 16 vCPUs (AMD EPYC, Intel Xeon)."]}